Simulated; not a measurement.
{"formula": "K3CrS4", "space_group": "Fmm2", "property": "relaxed structure and formation energy", "method": {"name": "r²SCAN+rVV10", "program": "dft"}, "notes": ["A learned potential took the relaxation's first steps, and DFT finished it. No distortion of lower symmetry was looked for, except any that an order of spins or orbitals brings, so the crystal may be unstable against one.", "The hull is built from a list of measured and predicted phases of these elements, in the same method. Most of those were relaxed by a learned potential and then loosely by DFT, which in a few left the potential's cell as it was.", "In our tests the cohesive energies of 22 transition metals missed by 0.4 eV per atom on average, and a compound carries its elements' errors in proportion.", "The states at the Fermi level are averaged over about 0.1 eV.", "A label such as K1 counts that element's sites, in the structure's order.", "The formation energy is relative to bcc K, antiferromagnetic bcc Cr and orthorhombic S₈.", "Without a U, r²SCAN+rVV10 can turn an insulating sulfide or selenide with moments into a metal, as r²SCAN did GaV₄S₈ in our tests, though most such metals had no gap in HSE06 either.", "r²SCAN+rVV10 can give a metal moments that are too large, or that the real one lacks, and can choose the wrong order."], "caution": "Some of these results are doubtful; see the notes after them.", "structure": {"cell": {"a": 9.652, "b": 11.637, "c": 7.638}, "sites": [["K", "4a", 0, 0, 0], ["K", "8b", 0.25, 0.25, 0.0757], ["Cr", "4a", 0, 0, 0.4965], ["S", "8c", 0, 0.1545, 0.3418], ["S", "8d", 0.1765, 0, 0.6607]], "relaxed_in": "r²SCAN+rVV10", "before_relaxation": {"source": "a calculated one, made by putting other elements into a structure from the Materials Project or the Crystallography Open Database and relaxing it with the learned potential PET-OMat", "space_group": "I-43m", "cell": {"a": 7.707}, "sites": [["K", "6b", 0, 0.5, 0.5], ["Cr", "2a", 0, 0, 0], ["S", "8c", 0.1606, 0.1606, 0.1606]]}}, "values": {"formation_energy_eV_per_atom": -1.113, "energy_above_hull_meV_per_atom": 87, "cohesive_energy_eV_per_atom": 3.47, "band_gap_eV": 0.0, "states_at_fermi_level_per_eV_per_atom": 0.59, "unenhanced_sommerfeld_coefficient_mJ_per_K2_per_mol_of_atoms": 1.4, "density_g_per_cm3": 2.3, "volume_Å3_per_atom": 26.81, "magnetic_order": "ferromagnetic", "kind_of_order_is_decided_in_this_method": true, "net_moment_μB_per_formula_unit": 1.0, "dimensions_of_bonding": 3, "is_polar": true, "nearest_neighbours_Å": {"Cr–S": 2.12, "K–S": 3.06}, "neighbours": {"K1": "6 S (2 at 3.10, 2 at 3.17 and 2 at 3.36 Å)", "K2": "6 S (2 at 3.06, 2 at 3.20 and 2 at 3.34 Å)", "Cr": "4 S (2 at 2.12 and 2 at 2.15 Å) [CrS₄ tetrahedron, angles 107 to 113°]", "S1": "1 Cr at 2.15 Å and 5 K (1 at 3.17, 2 at 3.20 and 2 at 3.34 Å)", "S2": "1 Cr at 2.12 Å and 4 K (2 at 3.06, 1 at 3.10 and 1 at 3.36 Å)"}, "shortest_distances_of_other_pairs_Å": {"K–Cr": 3.79, "K–K": 3.82}, "lowest_mixture_of_other_formulas": [{"formula": "K2S2", "space_group": "P-62m", "share_of_atoms": 0.5, "formation_energy_eV_per_atom": -1.119, "structure_is_from": "the Materials Project"}, {"formula": "KCrS2", "space_group": "R-3m", "share_of_atoms": 0.5, "formation_energy_eV_per_atom": -1.281, "structure_is_from": "the Materials Project"}], "energy_above_that_mixture_meV_per_atom": 87}, "notes_on_the_results": {"notes": ["In a separate calculation of its elastic constants at 0 K, a strain lowered the structure's energy, so it came out mechanically unstable. These values are for it undistorted.", "The crystal's relaxation began in space group I-43m with 8 atoms in the primitive cell, and didn't keep that symmetry.", "Another structure of this formula, one from Alexandria in space group Pnma, lies 48 meV per atom below the crystal. That structure has a formation energy of −1.161 eV per atom and 26.4 Å³ per atom, and is listed with 32 atoms in its primitive cell. On its own mesh of k-points, that structure's gap is zero in r²SCAN+rVV10 (a full calculation may find another magnetic order, and a gap that differs by about 1 eV)."], "on_the_method": {"known_error": "On compounds with a large volume per atom in our tests, it missed measured formation enthalpies by 0.06 eV per atom and volumes by 1.7% on average. Its competing phases and elements may have used any of our builds. Put on one zero, their energies agreed within 0.13 meV per atom in nine of ten, but about one magnetic run in fifty ended in another state."}}, "run_times": {"relaxation_and_ground_state": ["r²SCAN+rVV10 single point, 12 runs (8 atoms): from 8 s (6×6×6 k-mesh, light settings) to 23 s (8×8×8 k-mesh, spin-polarised) on 4 vCPUs (Intel Xeon), summing to 2.9 min.", "r²SCAN+rVV10 single point, 9 runs (spin-polarised): from 9 s (16 atoms, 108 k-points, light settings) to 2.2 min (32 atoms, 128 k-points) on 16 vCPUs, summing to 6.7 min.", "r²SCAN+rVV10 relaxation, 4 runs (spin-polarised): from 10 s (8 atoms, 6×6×6 k-mesh, 5 steps) to 26 s (16 atoms, 96 k-points, 7 steps) on 16 vCPUs, summing to 77 s.", "r²SCAN+rVV10 single point, 2 runs (16 atoms, 108 k-points, spin-polarised, light settings): 9 to 18 s each on 16 vCPUs (Intel Xeon).", "r²SCAN+rVV10 single point with band energies, 3 runs (8 atoms, 8×8×8 k-mesh, spin-polarised): from 20 s (bands at 15 k-points) to 54 s (bands at 193 k-points) on 16 vCPUs (Intel Xeon), summing to 97 s.", "Together these used 2.9 vCPU-hours."]}}